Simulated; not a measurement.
{"formula": "Sr3Ag2", "space_group": "P4/mbm", "property": "plasma frequency and Fermi velocity", "method": {"name": "r²SCAN", "program": "The DFT code and BoltzTraP2 26.3.1", "known_error": "In our tests on 28 metals, its plasma frequencies missed the measured ones by 13% in the median and were mostly too high, most of all in the magnets Fe and FeSn, at 1.7 and 2.6 times the measured."}, "notes": ["BoltzTraP2 interpolated the bands from 420 irreducible k-points. The sums over the Fermi surface are at 300 K, without spin–orbit coupling. The plasma frequency is Drude's, unscreened. All electrons are taken to have one mean free path λ, which isn't calculated. Correlations that make electrons heavier are left out."], "caution": "The crystal's structure or ground state is in some doubt; see the notes after the results.", "structure": {"cell": {"a": 8.586, "c": 4.708}, "sites": [["Sr", "2a", 0, 0, 0], ["Sr", "4h", 0.1659, 0.6659, 0.5], ["Ag", "4g", 0.3805, 0.8805, 0]], "relaxed_in": "r²SCAN", "starting_structure": "a calculated one from the Open Quantum Materials Database"}, "values": {"plasma_frequency_eV": 2.57, "rms_fermi_velocity_1e5_m_per_s": 3.34, "resistivity_times_mean_free_path_1e-16_ohm_m2": 27.9, "lowest_plasma_frequency_eV": 2.46, "highest_plasma_frequency_eV": 2.77, "resistivity_times_mean_free_path_along_best_axis_1e-16_ohm_m2": 26.8, "resistivity_times_mean_free_path_along_worst_axis_1e-16_ohm_m2": 28.5}, "ground_state": {"method": "r²SCAN", "program": "dft", "energy_above_hull_meV_per_atom": 9, "magnetic_order": "none"}, "notes_on_the_results": {"notes": ["The plasma frequency is 2.46 eV in the ab plane and 2.77 along c, with a root mean square of 2.57. On their own k-mesh, these sums have 0.79 states per eV and atom at the Fermi level.", "The resistivity times λ is 28.5 × 10⁻¹⁶ Ω m² in the ab plane and 26.8 along c, with a harmonic mean of 27.9.", "The remaining notes are on the crystal's structure and ground state.", "The crystal lies 9 meV per atom above another structure of this formula, a measured one (COD 1509721) in space group R-3."]}, "run_times": {"this_property": ["r²SCAN single point with band energies (10 atoms, 160 k-points, bands at 36 k-points): 21 s on 4 vCPUs (AMD EPYC).", "r²SCAN single point with band energies, 6 runs (10 atoms, 160 k-points): from 9 s (bands at 75 k-points) to 22 s (bands at 420 k-points) on 16 vCPUs (AMD EPYC), summing to 1.7 min.", "BoltzTraP2, band interpolation and Boltzmann transport, 4 runs (10 atoms, 6 bands): from 2 s (36 irreducible k-points) to 3 s (420 irreducible k-points) on 4 vCPUs (Intel Xeon), summing to 9 s.", "Together these used 29 vCPU-minutes."]}}